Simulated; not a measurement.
{"material": "Ni(111) on Si-ended Mo₃Si(110) (A15 structure)", "family": "metal films on ceramics with which they would react", "design": {"metal": "Ni(111)", "substrate": "Mo3Si(110):Si"}, "interface": "Ni(111) on Si-ended Mo₃Si(110) (A15 structure)", "metal_structure": "fcc", "model": "A clean film on a clean face, at 0 K. It is strained to a common cell with at least six of its atoms to a layer, and never to a smaller one or a multiple of that, even where the two lattices match, so it usually meets the face at many different sites. The work of adhesion is the work to part them, or twice the metal's surface energy if that is less. The contact angle follows from it by the Young–Dupré equation.", "method": "r²SCAN+rVV10 with PAW at 450 eV, in the DFT code. The learned potential PET-MAD searched for the face's reconstruction and the film's placing, and DFT relaxed the lowest that it found, with the ceramic's lower half held and the film's outer layers rigid. There is no dipole correction. Each material's crystal and surface energy, and an insulator's band edges, were calculated once beforehand, and aren't among this design's timed runs.", "check_against_measurements": {"summary": "This method failed its check. On 45 pairs that would react, changes in the work of adhesion were 1.3 J/m² from those of liquid drops, mostly read at second hand, where 0.45 was allowed and predicting none gives 0.94. Under half of the large changes had the right sign. The drops' works were divided by 0.78, for temperature. A real drop lies on the products of its reaction, while this film lies on the unreacted crystal. The angle was not scored, and the height and any barrier are unchecked.", "properties": {}}, "warnings": ["This face's ending names its highest atoms, or an ionic crystal's highest cation, which needn't make up its whole outer plane.", "The pair was screened for reactions by a potential with no spin, which can miss this metal's."], "work_of_adhesion_J_per_m2": 4.05, "work_to_part_J_per_m2": 4.05, "work_to_part_before_sides_relax_J_per_m2": 4.55, "work_to_part_by_PET_MAD_J_per_m2": 3.94, "contact_angle_degrees": 50, "metal_surface_energy_J_per_m2": 2.47, "ceramic_surface_energy_mean_of_both_faces_J_per_m2": 3.19, "first_layer_above_highest_ceramic_atom_angstrom": 1.68, "first_layer_to_nearest_ceramic_atom": {"Ni–Mo": {"least_angstrom": 2.45, "mean_angstrom": 2.78}, "Ni–Si": {"least_angstrom": 2.12, "mean_angstrom": 2.33}}, "in_the_top_angstrom_of_a_cell_of_the_bare_face": "2 Si and 2 Mo", "area_angstrom2": 100.8, "film_principal_strains": [-0.0057, -0.0258], "angle_as_laid_between_film_shortest_in_plane_bond_and_face_shortest_repeat_degrees": 0.0, "k_mesh": [5, 2, 1], "crystals": ["Mo₃Si is indexed in Pm-3n, with a = 4.874 Å, as DFT relaxed it. It started from the Crystallography Open Database's entry 1539541, which PET-MAD relaxed first."], "structure_relaxed_by_PET_MAD": {"cell_angstrom": [[0.0, 4.874, 0.0], [-20.679, 0.0, 0.0], [0.0, 0.0, 27.909]], "elements": ["Mo", "Mo", "Mo", "Mo", "Mo", "Mo", "Mo", "Mo", "Mo", "Mo", "Mo", "Mo", "Mo", "Mo", "Mo", "Mo", "Mo", "Mo", "Si", "Si", "Si", "Si", "Si", "Si", "Mo", "Mo", "Mo", "Mo", "Mo", "Mo", "Mo", "Mo", "Mo", "Mo", "Mo", "Mo", "Mo", "Mo", "Mo", "Mo", "Mo", "Mo", "Si", "Si", "Si", "Si", "Si", "Si", "Mo", "Mo", "Mo", "Mo", "Mo", "Mo", "Mo", "Mo", "Mo", "Mo", "Mo", "Mo", "Mo", "Mo", "Mo", "Mo", "Mo", "Mo", "Si", "Si", "Si", "Si", "Si", "Si", "Ni", "Ni", "Ni", "Ni", "Ni", "Ni", "Ni", "Ni", "Ni", "Ni", "Ni", "Ni", "Ni", "Ni", "Ni", "Ni", "Ni", "Ni", "Ni", "Ni", "Ni", "Ni", "Ni", "Ni", "Ni", "Ni", "Ni", "Ni", "Ni", "Ni", "Ni", "Ni", "Ni", "Ni", "Ni", "Ni", "Ni", "Ni", "Ni", "Ni", "Ni", "Ni", "Ni", "Ni", "Ni", "Ni", "Ni", "Ni", "Ni", "Ni", "Ni", "Ni", "Ni", "Ni", "Ni", "Ni", "Ni", "Ni", "Ni", "Ni", "Ni", "Ni", "Ni", "Ni", "Ni", "Ni", "Ni", "Ni", "Ni", "Ni", "Ni", "Ni", "Ni", "Ni", "Ni", "Ni", "Ni", "Ni", "Ni", "Ni"], "positions_angstrom": [[-2.799, 2.409, 5.5], [-9.692, 2.409, 5.5], [-16.585, 2.409, 5.5], [-0.647, 0.02, 5.501], [-7.54, 0.02, 5.501], [-14.433, 0.02, 5.501], [-5.171, 1.219, 6.388], [-12.064, 1.219, 6.388], [-18.957, 1.219, 6.388], [-5.169, 3.656, 6.397], [-12.062, 3.656, 6.397], [-18.955, 3.656, 6.397], [-0.917, 2.439, 6.957], [-7.81, 2.439, 6.957], [-14.703, 2.439, 6.957], [-2.529, 4.873, 6.958], [-9.422, 4.873, 6.958], [-16.315, 4.873, 6.958], [-0.007, 0.001, 8.002], [-6.9, 0.001, 8.002], [-13.793, 0.001, 8.002], [-3.439, 2.436, 8.001], [-10.332, 2.436, 8.001], [-17.225, 2.436, 8.001], [-6.081, 2.437, 8.815], [-12.974, 2.437, 8.815], [-19.867, 2.437, 8.815], [-4.259, 4.874, 8.815], [-11.152, 4.874, 8.815], [-18.045, 4.874, 8.815], [-1.723, 1.218, 9.665], [-8.616, 1.218, 9.665], [-15.509, 1.218, 9.665], [-1.723, 3.656, 9.665], [-8.616, 3.656, 9.665], [-15.509, 3.656, 9.665], [-4.332, 2.393, 10.551], [-11.216, 2.456, 10.56], [-18.117, 2.463, 10.571], [-6.007, -0.045, 10.553], [-12.903, 0.027, 10.572], [-19.802, 0.018, 10.563], [-3.444, 4.815, 11.425], [-10.33, 4.885, 11.413], [-17.225, 4.926, 11.432], [-6.891, 2.381, 11.425], [-13.792, 2.491, 11.432], [-20.686, 2.447, 11.412], [-2.526, 2.365, 12.25], [-9.388, 2.432, 12.265], [-16.294, 2.51, 12.294], [-0.953, 4.868, 12.266], [-7.813, 4.805, 12.25], [-14.723, 4.949, 12.295], [-5.189, 1.106, 13.073], [-12.046, 1.29, 13.065], [-18.959, 1.277, 13.107], [-5.139, 3.543, 13.082], [-12.06, 3.717, 13.106], [-18.974, 3.722, 13.068], [-0.743, 2.488, 14.027], [-7.582, 2.221, 14.128], [-14.473, 2.576, 14.114], [-2.749, -0.22, 14.142], [-9.591, 0.059, 14.032], [-16.544, 0.139, 14.113], [-0.058, 0.063, 14.617], [-6.895, -0.264, 14.603], [-13.813, 0.189, 14.639], [-3.427, 2.163, 14.614], [-10.288, 2.514, 14.618], [-17.208, 2.621, 14.636], [-3.145, 0.602, 16.438], [-3.11, 3.048, 16.511], [-5.261, 1.791, 15.926], [-7.277, 0.614, 16.49], [-5.132, 4.225, 16.009], [-7.254, 3.052, 16.42], [-9.331, 1.596, 16.349], [-11.488, 0.369, 15.688], [-9.369, 4.054, 16.333], [-11.45, 2.823, 16.432], [-13.446, 1.585, 16.399], [-15.49, 0.38, 16.359], [-13.455, 3.952, 16.443], [-15.543, 2.819, 16.36], [-17.577, 1.514, 16.444], [-19.586, 0.382, 16.429], [-17.587, 4.028, 16.382], [-19.551, 2.796, 15.715], [-1.013, 1.596, 16.318], [-1.035, 4.011, 16.344], [-1.708, 0.427, 18.394], [-1.701, 2.859, 18.416], [-3.8, 1.708, 18.421], [-5.825, 0.486, 18.323], [-3.807, 4.156, 18.425], [-5.822, 2.916, 18.298], [-7.927, 1.724, 18.442], [-10.008, 0.442, 18.351], [-7.927, 4.149, 18.428], [-9.998, 2.879, 18.397], [-12.053, 1.626, 18.388], [-14.122, 0.406, 18.417], [-12.044, 4.105, 18.382], [-14.131, 2.837, 18.427], [-16.191, 1.626, 18.413], [-18.262, 0.397, 18.447], [-16.196, 4.065, 18.398], [-18.279, 2.842, 18.368], [-20.317, 1.654, 18.347], [-20.322, 4.059, 18.366], [-0.318, 0.44, 20.408], [-0.318, 2.877, 20.408], [-2.386, 1.658, 20.408], [-4.454, 0.44, 20.408], [-2.386, 4.095, 20.408], [-4.454, 2.877, 20.408], [-6.522, 1.658, 20.408], [-8.589, 0.44, 20.408], [-6.522, 4.095, 20.408], [-8.589, 2.877, 20.408], [-10.657, 1.658, 20.408], [-12.725, 0.44, 20.408], [-10.657, 4.095, 20.408], [-12.725, 2.877, 20.408], [-14.793, 1.658, 20.408], [-16.861, 0.44, 20.408], [-14.793, 4.095, 20.408], [-16.861, 2.877, 20.408], [-18.929, 1.658, 20.408], [-18.929, 4.095, 20.408], [-3.075, 0.44, 22.41], [-3.075, 2.877, 22.41], [-5.143, 1.658, 22.41], [-7.211, 0.44, 22.41], [-5.143, 4.095, 22.41], [-7.211, 2.877, 22.41], [-9.279, 1.658, 22.41], [-11.347, 0.44, 22.41], [-9.279, 4.095, 22.41], [-11.347, 2.877, 22.41], [-13.414, 1.658, 22.41], [-15.482, 0.44, 22.41], [-13.414, 4.095, 22.41], [-15.482, 2.877, 22.41], [-17.55, 1.658, 22.41], [-19.618, 0.44, 22.41], [-17.55, 4.095, 22.41], [-19.618, 2.877, 22.41], [-1.007, 1.658, 22.41], [-1.007, 4.095, 22.41]]}, "structure_relaxed_by_DFT": {"cell_angstrom": [[0.0, 4.874, 0.0], [-20.679, 0.0, 0.0], [0.0, 0.0, 27.909]], "elements": ["Mo", "Mo", "Mo", "Mo", "Mo", "Mo", "Mo", "Mo", "Mo", "Mo", "Mo", "Mo", "Mo", "Mo", "Mo", "Mo", "Mo", "Mo", "Si", "Si", "Si", "Si", "Si", "Si", "Mo", "Mo", "Mo", "Mo", "Mo", "Mo", "Mo", "Mo", "Mo", "Mo", "Mo", "Mo", "Mo", "Mo", "Mo", "Mo", "Mo", "Mo", "Si", "Si", "Si", "Si", "Si", "Si", "Mo", "Mo", "Mo", "Mo", "Mo", "Mo", "Mo", "Mo", "Mo", "Mo", "Mo", "Mo", "Mo", "Mo", "Mo", "Mo", "Mo", "Mo", "Si", "Si", "Si", "Si", "Si", "Si", "Ni", "Ni", "Ni", "Ni", "Ni", "Ni", "Ni", "Ni", "Ni", "Ni", "Ni", "Ni", "Ni", "Ni", "Ni", "Ni", "Ni", "Ni", "Ni", "Ni", "Ni", "Ni", "Ni", "Ni", "Ni", "Ni", "Ni", "Ni", "Ni", "Ni", "Ni", "Ni", "Ni", "Ni", "Ni", "Ni", "Ni", "Ni", "Ni", "Ni", "Ni", "Ni", "Ni", "Ni", "Ni", "Ni", "Ni", "Ni", "Ni", "Ni", "Ni", "Ni", "Ni", "Ni", "Ni", "Ni", "Ni", "Ni", "Ni", "Ni", "Ni", "Ni", "Ni", "Ni", "Ni", "Ni", "Ni", "Ni", "Ni", "Ni", "Ni", "Ni", "Ni", "Ni", "Ni", "Ni", "Ni", "Ni", "Ni", "Ni"], "positions_angstrom": [[-2.799, 2.409, 5.5], [-9.692, 2.409, 5.5], [-16.585, 2.409, 5.5], [-0.647, 0.02, 5.501], [-7.54, 0.02, 5.501], [-14.433, 0.02, 5.501], [-5.171, 1.219, 6.388], [-12.064, 1.219, 6.388], [-18.957, 1.219, 6.388], [-5.169, 3.656, 6.397], [-12.062, 3.656, 6.397], [-18.955, 3.656, 6.397], [-0.917, 2.439, 6.957], [-7.81, 2.439, 6.957], [-14.703, 2.439, 6.957], [-2.529, 4.873, 6.958], [-9.422, 4.873, 6.958], [-16.315, 4.873, 6.958], [-0.007, 0.001, 8.002], [-6.9, 0.001, 8.002], [-13.793, 0.001, 8.002], [-3.439, 2.436, 8.001], [-10.332, 2.436, 8.001], [-17.225, 2.436, 8.001], [-6.081, 2.437, 8.815], [-12.974, 2.437, 8.815], [-19.867, 2.437, 8.815], [-4.259, 4.874, 8.815], [-11.152, 4.874, 8.815], [-18.045, 4.874, 8.815], [-1.723, 1.218, 9.665], [-8.616, 1.218, 9.665], [-15.509, 1.218, 9.665], [-1.723, 3.656, 9.665], [-8.616, 3.656, 9.665], [-15.509, 3.656, 9.665], [-4.317, 2.391, 10.528], [-11.207, 2.455, 10.543], [-18.107, 2.461, 10.551], [-6.02, -0.044, 10.528], [-12.91, 0.026, 10.553], [-19.81, 0.017, 10.541], [-3.442, 4.808, 11.399], [-10.33, 4.884, 11.402], [-17.226, 4.926, 11.415], [-6.892, 2.374, 11.399], [-13.791, 2.491, 11.415], [-20.686, 2.444, 11.398], [-2.526, 2.361, 12.244], [-9.382, 2.429, 12.257], [-16.292, 2.518, 12.286], [-0.955, 4.861, 12.255], [-7.807, 4.8, 12.246], [-14.726, 4.955, 12.286], [-5.176, 1.093, 13.063], [-12.049, 1.294, 13.08], [-18.96, 1.279, 13.109], [-5.146, 3.53, 13.067], [-12.059, 3.72, 13.115], [-18.968, 3.727, 13.078], [-0.732, 2.47, 14.022], [-7.575, 2.247, 14.103], [-14.477, 2.57, 14.101], [-2.748, -0.192, 14.116], [-9.592, 0.042, 14.029], [-16.547, 0.131, 14.104], [-0.078, 0.035, 14.585], [-6.867, -0.232, 14.579], [-13.815, 0.184, 14.613], [-3.444, 2.198, 14.586], [-10.262, 2.487, 14.587], [-17.21, 2.618, 14.617], [-3.166, 0.572, 16.42], [-3.111, 3.021, 16.511], [-5.239, 1.728, 15.979], [-7.3, 0.58, 16.488], [-5.167, 4.164, 16.069], [-7.253, 3.018, 16.406], [-9.337, 1.606, 16.366], [-11.482, 0.402, 15.774], [-9.359, 4.057, 16.328], [-11.439, 2.852, 16.402], [-13.458, 1.608, 16.386], [-15.487, 0.398, 16.347], [-13.466, 3.969, 16.439], [-15.552, 2.836, 16.349], [-17.574, 1.529, 16.443], [-19.604, 0.411, 16.398], [-17.583, 4.048, 16.385], [-19.564, 2.833, 15.793], [-1.041, 1.603, 16.308], [-1.048, 4.031, 16.355], [-1.72, 0.43, 18.388], [-1.699, 2.861, 18.42], [-3.801, 1.707, 18.42], [-5.836, 0.471, 18.329], [-3.807, 4.152, 18.417], [-5.832, 2.905, 18.306], [-7.929, 1.718, 18.441], [-10.006, 0.429, 18.346], [-7.93, 4.134, 18.429], [-10.004, 2.871, 18.402], [-12.052, 1.639, 18.37], [-14.113, 0.419, 18.423], [-12.049, 4.108, 18.379], [-14.137, 2.846, 18.419], [-16.193, 1.637, 18.412], [-18.269, 0.406, 18.438], [-16.198, 4.087, 18.394], [-18.277, 2.849, 18.374], [-20.322, 1.662, 18.336], [-20.318, 4.073, 18.357], [-0.319, 0.442, 20.408], [-0.319, 2.879, 20.408], [-2.387, 1.66, 20.408], [-4.455, 0.442, 20.408], [-2.387, 4.097, 20.408], [-4.455, 2.879, 20.408], [-6.523, 1.66, 20.408], [-8.591, 0.442, 20.408], [-6.523, 4.097, 20.408], [-8.591, 2.879, 20.408], [-10.659, 1.66, 20.408], [-12.727, 0.442, 20.408], [-10.659, 4.097, 20.408], [-12.727, 2.879, 20.408], [-14.795, 1.66, 20.408], [-16.863, 0.442, 20.408], [-14.795, 4.097, 20.408], [-16.863, 2.879, 20.408], [-18.93, 1.66, 20.408], [-18.93, 4.097, 20.408], [-3.077, 0.442, 22.41], [-3.077, 2.879, 22.41], [-5.144, 1.66, 22.41], [-7.212, 0.442, 22.41], [-5.144, 4.097, 22.41], [-7.212, 2.879, 22.41], [-9.28, 1.66, 22.41], [-11.348, 0.442, 22.41], [-9.28, 4.097, 22.41], [-11.348, 2.879, 22.41], [-13.416, 1.66, 22.41], [-15.484, 0.442, 22.41], [-13.416, 4.097, 22.41], [-15.484, 2.879, 22.41], [-17.552, 1.66, 22.41], [-19.62, 0.442, 22.41], [-17.552, 4.097, 22.41], [-19.62, 2.879, 22.41], [-1.009, 1.66, 22.41], [-1.009, 4.097, 22.41]]}, "notes_on_the_results": {"warnings": ["By PET-MAD's energies of known phases, these two would react, by 0.15 eV an atom. This is their contact before any new phase has grown."]}, "run_times": ["search of a film's placings with PET-MAD (152 atoms): 129 s on 16 vCPUs (AMD EPYC).", "r²SCAN+rVV10 relaxation of a slab (152 atoms): 1,242 s on 60 vCPUs (Intel Xeon).", "r²SCAN+rVV10 relaxation of a slab, 4 runs (72 to 80 atoms): 60 to 3,390 s each on 16 vCPUs (AMD EPYC, Intel Xeon)."]}